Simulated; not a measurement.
{"series": "Guests put into the same voids of amorphous Ta₅₀N₃₂O₁₈", "what_changes": "the guest", "about": "These values are gathered from the members' own records, and the series may have further members that aren't given here. A pair of members is compared in the methods that have both. The methods disagree on it if two put it in opposite orders, each by more than any stated margin, and it's otherwise too close to tell if one is within that margin. Signs are counted likewise. A percentage is null where the mean size is within the margin. Agreement between methods doesn't show that they're right.", "quantities": [{"quantity": "the mean solution energy of an extra atom that was put into a void, against its element, in eV", "methods_and_checks": ["Plane-wave PAW DFT, on paths that a learned potential proposed, in cells of 100 to 120 atoms that learned potentials quenched. The other methods are single points on them, and PBEsol's and RPBE's are scaled to their own volumes. This missed its check. It rests on three loose measurements of Cu's activation energy, with a mark of 25% on average. The last probably includes the energy of solution, and our mean top over the element is 58% under it. We found no value that we could use for amorphous Ta–N, Ta–Si–N, Ti–Si–N, W–N or a carbide. In 32 scored cases in metallic glasses the same barrier was on average 53% off, and too low in all. So these single hops' barriers and rates shouldn't be taken for those of long-range diffusion. No solution energy was checked. Sites differ, so in nitrides and carbides a case's mean solution energy has a standard error of about 0.24 eV (34% of its typical size), and its mean barrier one of 0.23 eV (18%). In other hosts those are 0.16 eV (26%) and 0.18 eV (16%)."], "members": [{"member": "Li", "note": "Its record has doubts on 2 of 5 places.", "PBEsol": -1.36, "RPBE": -1.08}, {"member": "Be", "r²SCAN": -0.86, "PBEsol": -0.88, "RPBE": -0.56}, {"member": "B", "note": "Its record has doubts on 2 of 6 places.", "r²SCAN": 0.16, "PBEsol": 0.09, "RPBE": 0.35}, {"member": "Na", "note": "Its record has doubts on 3 of 6 places.", "PBEsol": -0.84, "RPBE": -0.5}, {"member": "Mg", "note": "Its record has doubts on 2 of 6 places.", "r²SCAN": -1.34, "PBEsol": -1.31, "RPBE": -0.82}, {"member": "Al", "note": "Its record has doubts on 1 of 6 places.", "r²SCAN": -0.21, "RPBE": 0.32}, {"member": "Si", "note": "In 1 of 6 places it took a host atom's site. Its record has doubts on 2 of 6 places.", "RPBE": 0.73}, {"member": "P", "note": "In 3 of 6 places it took a host atom's site. Its record has doubts on 2 of 6 places.", "r²SCAN": -0.88, "PBEsol": -1.01, "RPBE": -0.53}, {"member": "K", "note": "In 1 of 6 places it took a host atom's site. Its record has doubts on 4 of 6 places.", "RPBE": 0.46}, {"member": "Ti", "note": "Its record has doubts on 1 of 6 places.", "r²SCAN": -1.65, "PBEsol": -1.9, "RPBE": -1.17}, {"member": "V", "note": "In 1 of 6 places it took a host atom's site. Its record has doubts on 2 of 6 places.", "PBEsol": -0.1, "RPBE": 0.42}, {"member": "Cr"}, {"member": "Mn"}, {"member": "Fe"}, {"member": "Co"}, {"member": "Ni"}, {"member": "Cu", "note": "Its record has doubts on 1 of 6 places.", "PBEsol": 0.86, "RPBE": 1.12}, {"member": "Zn", "note": "In 1 of 6 places it took a host atom's site. Its record has doubts on 2 of 6 places.", "PBEsol": 0.63, "RPBE": 1.03}, {"member": "Ga", "note": "In 1 of 6 places it took a host atom's site. Its record has doubts on 2 of 6 places.", "r²SCAN": 0.66, "RPBE": 1.08}, {"member": "Ge", "note": "Its record has doubts on 1 of 6 places.", "PBEsol": 0.57, "RPBE": 1.12}, {"member": "Y", "note": "Its record has doubts on 1 of 6 places.", "r²SCAN": -2.45, "PBEsol": -2.52, "RPBE": -1.71}, {"member": "Zr", "note": "Its record has doubts on 1 of 6 places.", "PBEsol": -1.61, "RPBE": -0.84}, {"member": "Nb", "note": "Its record has doubts on 1 of 5 places.", "PBEsol": 0.11, "RPBE": 0.77}, {"member": "Mo", "note": "In 1 of 6 places it took a host atom's site. Its record has doubts on 3 of 6 places.", "PBEsol": 0.71, "RPBE": 1.23}, {"member": "Ru", "note": "Its record has doubts on 4 of 6 places.", "PBEsol": 0.72, "RPBE": 0.96}, {"member": "Rh", "note": "In 2 of 6 places it took a host atom's site. Its record has doubts on 2 of 6 places.", "r²SCAN": -0.09, "PBEsol": -0.11, "RPBE": 0.13}, {"member": "Pd", "note": "In 1 of 6 places it took a host atom's site. Its record has doubts on 1 of 6 places.", "r²SCAN": 0.82, "PBEsol": 0.76, "RPBE": 0.99}, {"member": "Ag", "note": "Its record has doubts on 2 of 6 places.", "PBEsol": 1.78, "RPBE": 2.13}, {"member": "In", "note": "Its record has doubts on 4 of 6 places.", "r²SCAN": 1.63, "PBEsol": 1.44, "RPBE": 2.09}, {"member": "Sn", "note": "In 1 of 6 places it took a host atom's site. Its record has doubts on 1 of 6 places.", "PBEsol": 1.33}, {"member": "Sb", "note": "In 1 of 6 places it took a host atom's site. Its record has doubts on 1 of 6 places.", "r²SCAN": 0.96, "PBEsol": 0.71, "RPBE": 1.46}, {"member": "La", "note": "Its record has doubts on 4 of 6 places.", "r²SCAN": -2.35, "PBEsol": -2.6, "RPBE": -1.74}, {"member": "Hf", "note": "Its record has doubts on 1 of 6 places.", "r²SCAN": -1.38, "PBEsol": -1.57, "RPBE": -0.8}, {"member": "Ta", "note": "Its record has doubts on 1 of 6 places.", "PBEsol": -0.34, "RPBE": 0.37}, {"member": "Re", "note": "In 1 of 6 places it took a host atom's site. Its record has doubts on 1 of 6 places.", "PBEsol": 1.57, "RPBE": 1.88}, {"member": "Ir", "note": "In 1 of 6 places it took a host atom's site. Its record has doubts on 2 of 6 places.", "r²SCAN": 0.5, "PBEsol": 0.7}, {"member": "Pt", "note": "Its record has doubts on 2 of 6 places.", "RPBE": 0.56}, {"member": "Au", "r²SCAN": 0.91, "PBEsol": 0.74, "RPBE": 1.19}, {"member": "Bi", "note": "In 1 of 6 places it took a host atom's site.", "r²SCAN": 2.08, "PBEsol": 1.63, "RPBE": 2.57}]}, {"quantity": "the mean barrier of the lowest single hop that was found from where it came to rest, in eV", "methods_and_checks": ["Plane-wave PAW DFT, on paths that a learned potential proposed, in cells of 100 to 120 atoms that learned potentials quenched. The other methods are single points on them, and PBEsol's and RPBE's are scaled to their own volumes. This missed its check. It rests on three loose measurements of Cu's activation energy, with a mark of 25% on average. The last probably includes the energy of solution, and our mean top over the element is 58% under it. We found no value that we could use for amorphous Ta–N, Ta–Si–N, Ti–Si–N, W–N or a carbide. In 32 scored cases in metallic glasses the same barrier was on average 53% off, and too low in all. So these single hops' barriers and rates shouldn't be taken for those of long-range diffusion. No solution energy was checked. Sites differ, so in nitrides and carbides a case's mean solution energy has a standard error of about 0.24 eV (34% of its typical size), and its mean barrier one of 0.23 eV (18%). In other hosts those are 0.16 eV (26%) and 0.18 eV (16%)."], "members": [{"member": "Li", "note": "Its record has doubts on 2 of 5 places.", "PBEsol": 1.48, "RPBE": 1.34}, {"member": "Be", "r²SCAN": 1.08, "PBEsol": 1.06, "RPBE": 1.09}, {"member": "B", "note": "Its record has doubts on 2 of 6 places.", "r²SCAN": 1.22, "PBEsol": 1.13, "RPBE": 1.04}, {"member": "Na", "note": "Its record has doubts on 3 of 6 places.", "r²SCAN": 2.97, "PBEsol": 2.94, "RPBE": 2.71}, {"member": "Mg", "note": "Its record has doubts on 2 of 6 places.", "r²SCAN": 1.43, "PBEsol": 1.35, "RPBE": 1.24}, {"member": "Al", "note": "Its record has doubts on 1 of 6 places.", "PBEsol": 0.85, "RPBE": 0.77}, {"member": "Si", "note": "In 1 of 6 places it took a host atom's site. Its record has doubts on 2 of 6 places.", "r²SCAN": 1.32, "PBEsol": 1.2, "RPBE": 1.25}, {"member": "P", "note": "In 3 of 6 places it took a host atom's site. Its record has doubts on 2 of 6 places.", "r²SCAN": 1.77, "PBEsol": 1.6}, {"member": "K", "note": "4 of 6 places gave a value. In 1 of 6 places it took a host atom's site. Its record has doubts on 4 of 6 places.", "r²SCAN": 2.1, "PBEsol": 2.06, "RPBE": 1.78}, {"member": "Ti", "note": "5 of 6 places gave a value. Its record has doubts on 1 of 6 places.", "r²SCAN": 0.98, "PBEsol": 0.91, "RPBE": 0.84}, {"member": "V", "note": "In 1 of 6 places it took a host atom's site. Its record has doubts on 2 of 6 places.", "r²SCAN": 0.86, "PBEsol": 0.98}, {"member": "Cr"}, {"member": "Mn"}, {"member": "Fe"}, {"member": "Co"}, {"member": "Ni"}, {"member": "Cu", "note": "Its record has doubts on 1 of 6 places.", "PBEsol": 0.89, "RPBE": 0.94}, {"member": "Zn", "note": "In 1 of 6 places it took a host atom's site. Its record has doubts on 2 of 6 places.", "r²SCAN": 1.16, "PBEsol": 1.09, "RPBE": 0.94}, {"member": "Ga", "note": "In 1 of 6 places it took a host atom's site. Its record has doubts on 2 of 6 places.", "PBEsol": 1.59, "RPBE": 1.53}, {"member": "Ge", "note": "Its record has doubts on 1 of 6 places.", "PBEsol": 1.87, "RPBE": 1.77}, {"member": "Y", "note": "Its record has doubts on 1 of 6 places.", "r²SCAN": 1.82, "PBEsol": 1.66, "RPBE": 1.54}, {"member": "Zr", "note": "Its record has doubts on 1 of 6 places.", "r²SCAN": 1.21, "PBEsol": 1.24, "RPBE": 1.15}, {"member": "Nb", "note": "Its record has doubts on 1 of 5 places.", "PBEsol": 0.96, "RPBE": 0.83}, {"member": "Mo", "note": "In 1 of 6 places it took a host atom's site. Its record has doubts on 3 of 6 places.", "PBEsol": 1.55}, {"member": "Ru", "note": "Its record has doubts on 4 of 6 places.", "r²SCAN": 1.69, "RPBE": 1.48}, {"member": "Rh", "note": "In 2 of 6 places it took a host atom's site. Its record has doubts on 2 of 6 places.", "r²SCAN": 1.84, "PBEsol": 1.79, "RPBE": 1.73}, {"member": "Pd", "note": "In 1 of 6 places it took a host atom's site. Its record has doubts on 1 of 6 places.", "r²SCAN": 1.19, "PBEsol": 1.22, "RPBE": 1.17}, {"member": "Ag", "note": "Its record has doubts on 2 of 6 places.", "r²SCAN": 1.05, "RPBE": 0.99}, {"member": "In", "note": "Its record has doubts on 4 of 6 places.", "PBEsol": 2.03, "RPBE": 1.92}, {"member": "Sn", "note": "In 1 of 6 places it took a host atom's site. Its record has doubts on 1 of 6 places.", "r²SCAN": 1.82, "PBEsol": 1.79, "RPBE": 1.71}, {"member": "Sb", "note": "In 1 of 6 places it took a host atom's site. Its record has doubts on 1 of 6 places.", "r²SCAN": 2.39, "PBEsol": 2.33, "RPBE": 2.17}, {"member": "La", "note": "Its record has doubts on 4 of 6 places.", "PBEsol": 2.75, "RPBE": 2.58}, {"member": "Hf", "note": "Its record has doubts on 1 of 6 places.", "r²SCAN": 0.96, "PBEsol": 0.95, "RPBE": 0.94}, {"member": "Ta", "note": "Its record has doubts on 1 of 6 places.", "r²SCAN": 1.32, "PBEsol": 1.23, "RPBE": 1.22}, {"member": "Re", "note": "In 1 of 6 places it took a host atom's site. Its record has doubts on 1 of 6 places.", "RPBE": 1.4}, {"member": "Ir", "note": "In 1 of 6 places it took a host atom's site. Its record has doubts on 2 of 6 places.", "r²SCAN": 1.87}, {"member": "Pt", "note": "Its record has doubts on 2 of 6 places.", "r²SCAN": 1.85, "PBEsol": 1.85, "RPBE": 1.72}, {"member": "Au", "r²SCAN": 2.61, "PBEsol": 2.47, "RPBE": 2.47}, {"member": "Bi", "note": "5 of 6 places gave a value. In 1 of 6 places it took a host atom's site.", "r²SCAN": 2.46, "PBEsol": 2.28, "RPBE": 2.05}]}, {"quantity": "the mean energy at that hop's top, against the guest's element, in eV", "methods_and_checks": ["Plane-wave PAW DFT, on paths that a learned potential proposed, in cells of 100 to 120 atoms that learned potentials quenched. The other methods are single points on them, and PBEsol's and RPBE's are scaled to their own volumes. This missed its check. It rests on three loose measurements of Cu's activation energy, with a mark of 25% on average. The last probably includes the energy of solution, and our mean top over the element is 58% under it. We found no value that we could use for amorphous Ta–N, Ta–Si–N, Ti–Si–N, W–N or a carbide. In 32 scored cases in metallic glasses the same barrier was on average 53% off, and too low in all. So these single hops' barriers and rates shouldn't be taken for those of long-range diffusion. No solution energy was checked. Sites differ, so in nitrides and carbides a case's mean solution energy has a standard error of about 0.24 eV (34% of its typical size), and its mean barrier one of 0.23 eV (18%). In other hosts those are 0.16 eV (26%) and 0.18 eV (16%)."]}]}